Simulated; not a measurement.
{"formula": "Sr3CuSn3", "space_group": "C2/m", "property": "plasma frequency and Fermi velocity", "method": {"name": "r²SCAN", "program": "The DFT code and BoltzTraP2 26.3.1", "known_error": "In our tests on 28 metals, its plasma frequencies missed the measured ones by 13% in the median and were mostly too high, most of all in the magnets Fe and FeSn, at 1.7 and 2.6 times the measured."}, "notes": ["BoltzTraP2 interpolated the bands from 2881 irreducible k-points. The sums over the Fermi surface are at 300 K, without spin–orbit coupling. The plasma frequency is Drude's, unscreened. All electrons are taken to have one mean free path λ, which isn't calculated. Correlations that make electrons heavier are left out."], "values": {"plasma_frequency_eV": 2.38, "rms_fermi_velocity_1e5_m_per_s": 4.76, "resistivity_times_mean_free_path_1e-16_ohm_m2": 43.1, "lowest_plasma_frequency_eV": 1.74, "highest_plasma_frequency_eV": 3.17, "resistivity_times_mean_free_path_along_best_axis_1e-16_ohm_m2": 26.2, "resistivity_times_mean_free_path_along_worst_axis_1e-16_ohm_m2": 73.5}, "structure": {"cell": {"a": 11.753, "b": 4.867, "c": 15.935, "beta": 110.83}, "sites": [["Sr", "4i", 0.0414, 0, 0.3874], ["Sr", "4i", 0.096, 0, 0.9184], ["Sr", "4i", 0.2494, 0, 0.2343], ["Cu", "4i", 0.2518, 0, 0.6014], ["Sn", "4i", 0.3597, 0, 0.4594], ["Sn", "4i", 0.386, 0, 0.9224], ["Sn", "4i", 0.4518, 0, 0.7592]], "relaxed_in": "r²SCAN", "starting_structure": "a calculated one from the Alexandria database"}, "ground_state": {"method": "r²SCAN", "program": "dft", "energy_above_hull_meV_per_atom": 43, "magnetic_order": "none"}, "notes_on_the_results": {"notes": ["The plasma frequency is 3.17 eV along b, 1.99 at 7° from the normal to the bc plane and 1.74 at 7° from c, with a root mean square of 2.38. On their own k-mesh, these sums have 0.29 states per eV and atom at the Fermi level.", "The resistivity times λ is 26.2 × 10⁻¹⁶ Ω m² along b, 55.6 normal to the bc plane and 73.5 along c, with a harmonic mean of 43.1."]}, "run_times": {"this_property": ["r²SCAN single point with band energies, 10 runs (14 atoms, 120 k-points): from 19 s (bands at 61 k-points) to 98 s (bands at 1,440 k-points) on 16 vCPUs, summing to 9.4 min.", "BoltzTraP2, band interpolation and Boltzmann transport, 5 runs (14 atoms): from 3 s (5 bands, 61 irreducible k-points) to 56 s (6 bands, 2,881 irreducible k-points) on 4 vCPUs (AMD EPYC), summing to 73 s.", "Together these used 2.6 vCPU-hours."]}}